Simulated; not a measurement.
{"formula": "UOs2Si2", "space_group": "I4/mmm", "property": "electric field gradients and quadrupole couplings", "method": {"name": "r²SCAN", "program": "dft", "known_error": "These runs use the DFT code's usual PAW data, as the ground state did."}, "notes": ["The gradients are for atoms at rest. Vzz is the tensor's principal value of largest size. A coupling is the size of eQVzz/h, for the isotope's tabulated quadrupole moment Q (Stone, IAEA, INDC(NDS)-0833, 2021).", "Spin–orbit coupling is left out, which can move the gradients at and beside U and Os. In our tests it moved some heavy elements' by next to nothing, and Bi's in Bi₂Se₃ by over half.", "We haven't compared a gradient at Os with measurement, so the known error doesn't cover it.", "The gradients are those of the magnetic state, whose order, uneven filling of the orbitals or slight distortion can give a site a gradient or an asymmetry that the structure's symmetry forbids. Where it makes a site's atoms differ, the largest is given. An NQR line leaves out the hyperfine field of that order, which would split it.", "The remaining notes are on the crystal's structure and ground state.", "A partly filled 5f shell has several states in r²SCAN, and a calculation can end in one that is up to 0.1 eV per atom above the lowest, with another gap and another ranking of the magnetic orders. In our tests, r²SCAN's volumes for metals with moments on uranium ran from 4% too small to 7% too large.", "DFT can miss strong correlation in the 5f bands of uranium, so the real states at the Fermi level may be quite different.", "r²SCAN can give a metal moments that are too large, or that the real one lacks, and can choose the wrong order."], "caution": "Some of these results are doubtful; see the notes after them.", "values": {"sites": {"U": {"Vzz_1e21_V_per_m2": null}, "Os": {"Vzz_1e21_V_per_m2": 7.78, "asymmetry": 0.18, "Vzz_axis": "along c", "isotope": "189Os", "quadrupole_coupling_size_MHz": 162, "highest_NQR_line_MHz": 81.4}, "Si": {"Vzz_1e21_V_per_m2": 1.53, "asymmetry": 0.07}}}, "structure": {"cell": {"a": 4.176, "c": 9.56}, "sites": [["U", "2a", 0, 0, 0], ["Os", "4d", 0, 0.5, 0.25], ["Si", "4e", 0, 0, 0.3721]], "relaxed_in": "r²SCAN", "starting_structure": "a calculated one from the Materials Project"}, "ground_state": {"method": "r²SCAN", "program": "dft", "energy_above_hull_meV_per_atom": 0, "magnetic_order": "antiferromagnetic"}, "notes_on_the_results": {"notes": ["In 10²¹ V/m², Vzz comes out as −35.8 (asymmetry 0.07) at U. That isn't given as a value, since the f shell may be partly filled, and this calculation can't be relied on for which of its orbitals are filled.", "By Löwdin's projections in the DFT code, Os's d orbitals hold 7.16 electrons, and dxy + dx²−y² − (dxz + dyz)/2 − dz² is −0.10, with z along the axis of Vzz. These counts move charge from anions to cations, so they compare only between sites with like neighbours, and to about 0.03 electron. A positive imbalance makes Vzz more positive, but uneven p orbitals, which aren't counted, often outweigh it.", "At Si, a coarser mesh of k-points may change the gradient by up to a quarter, or by 0.04 × 10²¹ V/m² where it is small.", "The remaining notes are on the crystal's structure and ground state.", "The ground state's moments on uranium are the spins alone, without the orbital moments that spin–orbit coupling brings. The real moments on uranium, and their order, may be quite different, and in many such metals they vanish.", "In its magnetic order, a distortion strains the crystal by up to 0.2%, which is averaged out in the structure that is given."]}, "run_times": {"this_property": ["r²SCAN single point with electric field gradients (10 atoms, 2,400 k-points, spin-polarised): 3.8 min on 16 vCPUs (Intel Xeon).", "r²SCAN single point with electric field gradients on a coarser k-mesh as a check (10 atoms, 1,296 k-points, spin-polarised): 1.9 min on 16 vCPUs (Intel Xeon).", "r²SCAN single point (10 atoms, 576 k-points, spin-polarised): 60 s on 16 vCPUs (AMD EPYC).", "Together these used 1.8 vCPU-hours."]}}